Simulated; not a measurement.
{"formula": "Ba2MgC6O6N6", "space_group": "R-3", "property": "point defect", "of": {"defect": "Li on Mg's site"}, "method": {"name": "r²SCAN supercell at one k-point, searched from several starting structures in PBEsol, corrected for its size, and set against HSE06's band edges", "program": "VASP 6.6.1, with our DFT code for the band edges and the permittivity, and pydefect 0.10.1 for the correction", "known_error": "Twenty-four acceptors' levels were 0.26 eV from measured ones on average, and mostly too deep, and localised holes were up to 0.8 eV too deep; formation energies were 0.5 eV off for Schottky and Frenkel pairs, nearly all in halides, and a like calculation of neutral oxygen vacancies was 0.8 eV off."}, "notes": ["Charges from +1 to −1 were calculated, in a supercell of 84 atoms whose images lie 9.9 Å apart. There, at one mean-value k-point, away from Γ, VASP relaxed eight defect structures with PBEsol, and then, with r²SCAN, the best at each charge that the defect held. A relaxation stops, often at its first step in the second functional, once it is predicted to gain under 4 meV more in the first or 8 meV in the second, and that gain is counted. One that runs out of steps may have up to 50 meV left. The size correction (after Kumagai and Oba) uses a static permittivity of 6.9 to 8.7 by axis.", "The remaining notes are on the crystal's structure and ground state.", "The gap in r²SCAN is typically 20 to 30% too narrow, by our tests."], "caution": "Some of these results are doubtful; see the notes after them.", "structure": {"cell": {"a": 6.986, "c": 16.975}, "sites": [["Ba", "6c", 0, 0, 0.216], ["Mg", "3a", 0, 0, 0], ["C", "18f", 0.0583, 0.2121, 0.5896], ["O", "18f", 0.0265, 0.7772, 0.0778], ["N", "18f", 0.0595, 0.219, 0.4101]], "relaxed_in": "r²SCAN", "starting_structure": "a measured one from the Crystallography Open Database"}, "values": {"host_band_gap_eV": 5.69, "stable_charges": [0, -1], "further_charges_may_be_stable": true, "transition_levels": [{"charges": "0/-1", "above_valence_band_eV": 0.91, "below_conduction_band_eV": 4.79, "kind": "hole localised at the defect"}], "formation_energy_with_fermi_level_at_valence_band_top_eV": {"0": 2.76, "-1": 3.67}, "formation_energy_with_fermi_level_in_mid_gap_eV": 0.82, "growth_for_these_energies": {"chemical_potentials_from_elements_at_0_K_eV": {"Li": -2.03, "Mg": -3.25}, "in_equilibrium_with": ["elemental C", "solid MgO from the Materials Project", "solid BaCO₃ from the Materials Project", "solid BaC₂O₂N₂ from the Materials Project", "solid Li₂CO₃ from the Materials Project"]}, "unpaired_electrons": {"0": 1, "-1": 0}, "capture_of_a_carrier": {"charge_before": 0, "captures": "electron", "zero_phonon_line_eV": 4.79, "relaxation_energy_eV": 1.06, "mean_phonon_energy_meV": 118, "huang_rhys_factor": null, "classical_barrier_to_nonradiative_capture_eV": 3.29, "emission_peak_if_radiative_eV": 3.73, "emission_width_at_300_K_eV": 0.84}}, "ground_state": {"method": "r²SCAN", "program": "our DFT code", "energy_above_hull_meV_per_atom": 2, "magnetic_order": "none"}, "notes_on_the_results": {"notes": ["Aligned by the mean electrostatic potential, HSE06's valence-band top lies 0.60 eV below r²SCAN's, and its conduction-band bottom 0.37 eV above r²SCAN's, whose gap is 4.73 eV with the supercell's settings. Unless it is said below, a deep level stays put while those edges move, so its depth changes by that edge's shift.", "At the level (0/−1) the hole is localised on a single O (one with 2 Ba, 1 C and 1 Li neighbours). Its energy is taken from the orbital that it empties, in the distorted cell with that orbital filled, since r²SCAN would spread it out, and moves with the valence-band top from r²SCAN to HSE06. It isn't known whether the defect can turn positive, since no starting structure put a second hole into the first one's distortion.", "At a charge of −1, it has 6 O at 2.21 Å, where Mg had 6 O at 2.12 Å. At a charge of 0 the defect has the localised hole. 79% of its orbital is on one O. The O's bond to C, of 1.28 Å, lengthens by 0.05 Å, its bond to Li, of 2.20 Å, lengthens by 0.11 Å, and its 2 bonds to Ba, of 2.77 to 2.85 Å, lengthen by between 0.23 and 0.32 Å. The O moves 0.20 Å relative to those neighbours.", "By these energies the crystal can't form from N₂ and O₂ at 1000 K and 1 bar (−1.03 eV for N and −1.10 eV for O), so the growth that needs the least of those gases is taken, whether or not it is the best.", "At a charge of 0 the defect can capture an electron from the conduction-band bottom, which frees 4.79 eV. The atoms then move, by 3.2 amu^½ Å in mass-weighted distance, and give 1.06 eV to phonons, so the emission peaks at 3.73 eV. Of that relaxation, 0.34 eV is the correction for the cell's size, mostly for the ions' polarisation beyond it. The motion and its forces are only those within the cell. By the forces that set off that motion, the phonons' mean energy is 118 meV, and so the Huang–Rhys factor is 9.0. That makes the band 0.83 eV wide at half its height in the cold, and 0.84 eV at 300 K. The two states' parabolas cross 3.3 eV up, which is the classical barrier to capture without light. Any error in HSE06's gap passes into these energies. Stiff modes rule the phonons' mean energy, and far softer ones the atoms' motion, so that Huang–Rhys factor can't be trusted. The electron is taken from its band's edge, though by this method it first traps itself in this crystal, by 0.45 eV, which would lower the zero-phonon line by as much. In our tests in GaN, this method's emission peaks were 0.15 to 0.9 eV too low.", "By this method a hole also traps itself in the perfect crystal, by 0.55 eV, so no more than the rest of its depth binds it to the defect.", "With the Fermi level less than 2.02 eV below the conduction-band bottom its energy is below zero, so it would form until it had pushed the Fermi level back.", "Only the nearest neighbours are listed, so longer bonds may be left out. HSE06 often makes so wide a gap too narrow, by a few tenths of an eV or, in the widest, by over 2 eV, so levels may lie further from one edge or both than is given, and one just inside the true gap may be missed. The edges' error also passes into the formation energies of charged states, and of those with a shallow or localised carrier."]}, "run_times": {"this_property": ["Our DFT code, r²SCAN single point (21 atoms, 50 k-points): 9 s on 4 vCPUs (AMD EPYC).", "Our DFT code, HSE06 single point with band energies (21 atoms, 3×3×3 k-mesh, bands at 2 k-points): 35 s on 16 vCPUs (AMD EPYC).", "Our DFT code, r²SCAN single point with band energies (21 atoms, 98 k-points, bands at 4 k-points): 12 s on 4 vCPUs (AMD EPYC).", "Our DFT code, r²SCAN DFPT Γ-point phonons, permittivity and Born charges with their ground state (21 atoms, 50 k-points, further k-points of its own for the field's response): 28 s on 16 vCPUs (AMD EPYC).", "pydefect, finite-size charge corrections, 11 runs: 2 to 4 s each on 4 vCPUs, summing to 32 s.", "Its runs, timed or not, include those on the perfect crystal, and any on an element, but not those behind its hull of competing phases."]}}